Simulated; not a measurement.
{"property": "core-level binding energies and their shifts (XPS)", "surface": "hydroxylated monoclinic HfO₂(001), with 7.6 bridging OH per nm²", "species": "What this step leaves on the surface.", "step": "Co-reactant's ligand exchange, on hydroxylated monoclinic HfO₂(001), with 7.6 bridging OH per nm²: first HfCp(NMe₂)₃ binds at O–H and loses NMe₂ as HNMe₂; and in this step H₂O replaces the grafted group's NMe₂ with OH, releasing HNMe₂", "equation": "O–Hf(C₅H₅)(NMe₂)₂* + H₂O → O–Hf(C₅H₅)(NMe₂)(OH)* + HNMe₂", "notation": "A star marks what is bound to the surface. The atoms before a grafted atom count the surface's hydrogens that its ligands have taken, and it may be bonded to more. Cp is cyclopentadienyl and NMe₂ is dimethylamido.", "molecules": ["HfCp(NMe₂)₃, (cyclopentadienyl)tris(dimethylamido)hafnium", "H₂O, water", "HNMe₂, dimethylamine"], "structure_from": "r²SCAN+rVV10 in our DFT code relaxed it, after a search with a learned potential. In that functional the step's energy is -1.33 eV, where a negative one is downhill. That doesn't show that the step occurs, and the product may have lower forms.", "series": ["Core levels after a step on several surfaces: first HfCp(NMe₂)₃ binds at X–H and loses NMe₂ as HNMe₂; and in this step H₂O replaces the grafted group's NMe₂ with OH, releasing HNMe₂, changing the surface", "Core levels after a step on hydroxylated monoclinic HfO₂(001), with 7.6 bridging OH per nm²: first M(C₅H₅)(NMe₂)₃ binds at O–H and loses NMe₂ as HNMe₂; and in this step H₂O replaces the grafted group's NMe₂ with OH, releasing HNMe₂, changing the central atom M", "Core levels after a step on hydroxylated monoclinic HfO₂(001), with 7.6 bridging OH per nm²: first a precursor of Hf binds at O–H and loses NMe₂ as HNMe₂; and in this step H₂O replaces the grafted group's NMe₂ with OH, releasing HNMe₂, changing the rest of the precursor"], "slab": "The slab was cut from the bulk crystal, with 4 trilayers, of which the lowest is held. Water was split on it, at places that were sought with the learned potential PET-MAD and ranked in r²SCAN+rVV10. Its back has the same ending, which is held too. Here its cell has 73 O, 33 Hf, 27 H, 7 C and N in all, on 1.06 nm², which makes 0.95 of the added species per nm².", "definition": "A binding energy is the energy that takes one electron out of that atom's core shell, with the other electrons relaxed and the nuclei held, as in the main line of an X-ray photoelectron spectrum (XPS). It counts from the clean face's vacuum level, with the substrate's own lines held where they are on the clean face, as spectra are aligned in practice. A measured spectrum counts from the sample's Fermi level, and so lies several eV lower, so it's the distances between the lines here, the substrate's included, that compare with one. A shift is this line less the other, so that a positive one is a higher binding energy. Its initial-state part is the change in the depth of the shell's Kohn–Sham level without a hole, and its final-state part is the rest, which is negative where the hole is better screened. Satellites, multiplets and vibrations are left out.", "method": "Plane-wave PAW DFT in VASP 6.6.1, in r²SCAN, HSE06 and PBEsol, all on that one structure, with a cutoff of 450 eV, real-space projectors, Gaussian smearing of 0.05 eV, the Γ point, and the Coulomb kernel cut off across the vacuum. The PAW files are O, Hf_sv_GW, H, C and N_GW. Each energy is the difference of two self-consistent total energies, with and without the hole (ΔSCF). The hole is spherical and has no spin, and the rest of the core is frozen. The runs have no spin. The electron leaves the slab. Our own classical correction turns the thin slab, with a hole in every cell, into a thick solid with one hole. It treats the hole as a charge in a layered dielectric (after Komsa and Pasquarello, Phys. Rev. Lett. 110, 095505, 2013), whose permittivity is the slab's own answer to a field in r²SCAN. With a hole the bands' fillings are held, with few or no empty bands, so VASP's warnings of too few bands and of their order are expected. The energy is minimised until a step gains under 3 meV, or for at most 16 steps (twice, if those still gain over 30), in PBEsol from the ground state's orbitals, and then in each other functional from the last one's. That aims at the state which grows out of the ground state, though where the hole pulls an empty level down, electrons can drift into it. Charges are Bader's, from critic2, and count the hole's own. They're only a rough guide to a shift, since a hole makes its atom's basin swell, and the border between two atoms of one element moves easily. So a species' gain of Bader electrons overstates what the hole draws from the slab, most of all where its atom is bonded to the surface. A bond here is a distance within about 0.4 Å of the sum of two covalent radii.", "scale": "The calculation gives only differences, so each functional is made to match one measured line of each element, which no shift depends on: Hf 4f7/2 at 14.2 eV from the Fermi level in hafnium (as given by the X-Ray Data Booklet), with HSE06 made to match r²SCAN on HfCl4 gas instead; O 1s at 539.9 eV in H2O gas (as given by Ozaki et al., 2016); N 1s at 405.52 eV in NH3 gas (as given by Jana and Herbert, 2023); C 1s at 290.84 eV in CH4 gas (as given by Wang and Chong, 2025). ", "known_errors": "Our lab check was on OH, water and small molecules on oxides, half of them on TiO₂. r²SCAN missed 14 measured shifts between two lines of one element in one sample by 0.30 eV on average, or 11% of their mean size (HSE06 by 0.31 eV and PBEsol by 0.29 eV), and by 1.1 at most, and had the right sign in 14 of the 14 of 0.2 eV or more. It missed 4 distances between lines of unlike elements by 0.34 eV on average, or 0.16% (HSE06 by 0.26 eV and PBEsol by 0.53 eV), and by 0.5 at most. That met our own marks. It had no case like this one, with such a species on this sort of substrate, so these values' errors may be larger. A transition metal's own line in a compound is less sure: r²SCAN missed 6 measured shifts of Ti, Cr, Fe and Co between gases by 0.45 eV on average, or 18% (HSE06 by 0.30 eV). The scale of Hf is set in a metallic crystal, and carries over to other materials less well. On such scales r²SCAN's binding energies of gases were off from measurements by -0.1 to +0.1 eV for Sn, -1.2 to -0.3 eV for Ti, -1.1 to -0.3 eV for Cr, +0.3 to +0.4 eV for Fe and +0.2 to +0.9 eV for Co (at most 0.3%), and no other element was tested. A distance between such a line and another element's has that error too, and shifts between like compounds should be surer. On the molecules by which we chose the PAW files, r²SCAN's shifts differed on average from those of all-electron PySCF, whose whole core relaxes, by 0.04 eV for Hf (2%; 3 molecules; 0.25 eV in the final-state part alone), 0.03 eV for O (2%; 8 molecules; 0.05 eV in the final-state part alone), 0.04 eV for N (1%; 8 molecules; 0.02 eV in the final-state part alone) and 0.05 eV for C (1%; 10 molecules; 0.03 eV in the final-state part alone). In tests on a few insulators and semiconductors, a line moved by 0.03 eV on average and 0.16 at most with the holes twice as far apart, at the same coverage (21 holes, in PBEsol); by 0.03 eV on average and 0.10 at most with a thicker slab (9 holes, in PBEsol); by 0.01 eV on average and 0.08 at most with a finer k-mesh (15 holes, in PBEsol); by 0.03 eV on average and 0.13 at most with a cutoff of 600 eV and exact projectors (9 holes, in r²SCAN). Between our thin slabs of one compound, the distance of the substrate's own lines from each other varies by up to about 0.4 eV (0.7 in SrTiO₃). No shift of a surface species from a free molecule was checked against measurements, and such a one also has the error of the face's vacuum level. The lines are for this coverage, and include the field of the species in the other cells. In three PBEsol tests outside metals, a quarter of the coverage moved a line by 0.14 to 0.37 eV, or 14 to 27% of the species' change to the vacuum level. A line also depends on its structure: bonds 0.02 Å shorter moved one molecule's Hf 4f by 0.22 eV.", "substrate": {"about": "Its own lines are of a hole on one atom near the clean slab's middle, which is only 5 Å under its outermost atoms, moved by their initial-state shifts to the mean of that element's atoms there.", "binding_energy_eV": {"Hf 4f7/2": {"r²SCAN": 21.39, "HSE06": 21.39, "PBEsol": 21.0}, "O 1s": {"r²SCAN": 535.3, "HSE06": 535.31, "PBEsol": 535.4}}, "standard_deviation_of_those_atoms'_levels_in_r²SCAN_eV": {"Hf": 0.03, "O": 0.16}, "electronic_permittivity_in_the_slab's_middle_in_r²SCAN": 4.3, "change_of_the_vacuum_level_from_the_clean_face's_in_r²SCAN_eV": -0.66}, "lines": [{"line": "Hf 4f7/2", "atom": "Hf1", "which_is": "Hf in C7H12HfNO, bonded to O, N and 5 C, and to 3 O of the surface", "atoms_like_it_with_itself": 1, "bond_lengths_ang": {"O": [2.15], "N": [2.4], "C": [2.52, 2.53, 2.55, 2.57, 2.58], "surface O": [2.04, 2.1, 2.17]}, "height_over_the_clean_face's_outermost_heavy_atom_ang": 1.1, "binding_energy_eV": {"r²SCAN": 21.56, "HSE06": 21.53, "PBEsol": 21.19}, "shifts": [{"from": "the substrate's own line", "eV": {"r²SCAN": 0.16, "HSE06": 0.14, "PBEsol": 0.19}, "initial-state_part_in_r²SCAN_eV": 0.24, "final-state_part_in_r²SCAN_eV": -0.08}, {"from": "free HfCp(NMe2)3's Hf bonded to 3 N and 5 C", "eV": {"r²SCAN": 1.11, "HSE06": 1.14, "PBEsol": 1.02}, "initial-state_part_in_r²SCAN_eV": 1.97, "final-state_part_in_r²SCAN_eV": -0.86}], "in_r²SCAN": {"bader_charge_without_and_with_the_hole_e": [2.47, 2.48], "species'_gain_of_bader_electrons_with_the_hole": 0.4, "correction_for_the_hole's_images_already_included_eV": 3.42}}, {"line": "O 1s", "atom": "O2", "which_is": "O in C7H12HfNO, bonded to H and Hf, and to Hf of the surface", "atoms_like_it_with_itself": 1, "bond_lengths_ang": {"H": [0.96], "Hf": [2.15], "surface Hf": [2.25]}, "height_over_the_clean_face's_outermost_heavy_atom_ang": 0.8, "binding_energy_eV": {"r²SCAN": 536.83, "HSE06": 536.83, "PBEsol": 536.82}, "shifts": [{"from": "the substrate's own line", "eV": {"r²SCAN": 1.53, "HSE06": 1.52, "PBEsol": 1.42}, "initial-state_part_in_r²SCAN_eV": 0.54, "final-state_part_in_r²SCAN_eV": 0.99}, {"from": "free H2O's O bonded to 2 H", "eV": {"r²SCAN": -3.07, "HSE06": -3.07, "PBEsol": -3.08}, "initial-state_part_in_r²SCAN_eV": 0.25, "final-state_part_in_r²SCAN_eV": -3.32}], "in_r²SCAN": {"bader_charge_without_and_with_the_hole_e": [-1.28, -0.83], "species'_gain_of_bader_electrons_with_the_hole": 0.2, "correction_for_the_hole's_images_already_included_eV": 3.33}}, {"line": "N 1s", "atom": "N3", "which_is": "N in C7H12HfNO, bonded to 2 C and Hf, and to Hf of the surface", "atoms_like_it_with_itself": 1, "bond_lengths_ang": {"C": [1.46, 1.46], "Hf": [2.4], "surface Hf": [2.42]}, "height_over_the_clean_face's_outermost_heavy_atom_ang": 1.3, "binding_energy_eV": {"r²SCAN": 402.84, "HSE06": 402.96, "PBEsol": 403.0}, "shifts": [{"from": "free HfCp(NMe2)3's N bonded to 2 C and Hf (the mean of 3 such atoms, at 402.88 eV in r²SCAN, which lie from 402.71 to 402.98)", "eV": {"r²SCAN": -0.04, "HSE06": 0.09, "PBEsol": -0.08}, "initial-state_part_in_r²SCAN_eV": 1.02, "final-state_part_in_r²SCAN_eV": -1.06}], "in_r²SCAN": {"bader_charge_without_and_with_the_hole_e": [-1.25, -1.2], "species'_gain_of_bader_electrons_with_the_hole": 0.22, "correction_for_the_hole's_images_already_included_eV": 3.42}}, {"line": "C 1s", "atom": "C4", "which_is": "C in C7H12HfNO, bonded to 3 H and N", "atoms_like_it_with_itself": 2, "bond_lengths_ang": {"H": [1.09, 1.1, 1.1], "N": [1.46]}, "height_over_the_clean_face's_outermost_heavy_atom_ang": 2.0, "binding_energy_eV": {"r²SCAN": 290.37, "HSE06": 290.44, "PBEsol": 290.32}, "shifts": [{"from": "free HfCp(NMe2)3's C bonded to 3 H and N", "eV": {"r²SCAN": -0.38, "HSE06": -0.33, "PBEsol": -0.41}, "initial-state_part_in_r²SCAN_eV": 0.63, "final-state_part_in_r²SCAN_eV": -1.01}], "in_r²SCAN": {"bader_charge_without_and_with_the_hole_e": [0.31, -0.77], "species'_gain_of_bader_electrons_with_the_hole": 0.15, "range_of_the_like_atoms'_initial-state_shifts_from_this_one_eV": [0.0, 0.13], "correction_for_the_hole's_images_already_included_eV": 3.48}}, {"line": "C 1s", "atom": "C5", "which_is": "C in C7H12HfNO, bonded to H, 2 C and Hf", "atoms_like_it_with_itself": 5, "bond_lengths_ang": {"H": [1.08], "C": [1.41, 1.41], "Hf": [2.58]}, "height_over_the_clean_face's_outermost_heavy_atom_ang": 2.4, "binding_energy_eV": {"r²SCAN": 289.95, "HSE06": 290.07, "PBEsol": 289.95}, "shifts": [{"from": "free HfCp(NMe2)3's C bonded to H, 2 C and Hf", "eV": {"r²SCAN": 0.02, "HSE06": 0.04, "PBEsol": -0.03}, "initial-state_part_in_r²SCAN_eV": 0.89, "final-state_part_in_r²SCAN_eV": -0.87}], "in_r²SCAN": {"bader_charge_without_and_with_the_hole_e": [-0.17, -1.27], "species'_gain_of_bader_electrons_with_the_hole": 0.18, "range_of_the_like_atoms'_initial-state_shifts_from_this_one_eV": [-0.02, 0.07], "correction_for_the_hole's_images_already_included_eV": 3.57}}, {"line": "O 1s", "atom": "O6", "which_is": "surface O bonded to H and 2 Hf, and to Hf of the species", "atoms_like_it_with_itself": 1, "bond_lengths_ang": {"H": [0.96], "Hf": [2.18, 2.26], "species Hf": [2.17]}, "height_over_the_clean_face's_outermost_heavy_atom_ang": 0.0, "binding_energy_eV": {"r²SCAN": 537.36, "HSE06": 537.39, "PBEsol": 537.35}, "shifts": [{"from": "the substrate's own line", "eV": {"r²SCAN": 2.06, "HSE06": 2.08, "PBEsol": 1.95}, "initial-state_part_in_r²SCAN_eV": 1.14, "final-state_part_in_r²SCAN_eV": 0.92}], "in_r²SCAN": {"bader_charge_without_and_with_the_hole_e": [-1.31, -0.86], "correction_for_the_hole's_images_already_included_eV": 3.26}}, {"line": "Hf 4f7/2", "atom": "Hf7", "which_is": "surface Hf bonded to 6 O, and to O of the species", "atoms_like_it_with_itself": 1, "bond_lengths_ang": {"O": [2.0, 2.06, 2.15, 2.17, 2.18, 2.38], "species O": [2.25]}, "height_over_the_clean_face's_outermost_heavy_atom_ang": -1.0, "binding_energy_eV": {"r²SCAN": 21.44, "HSE06": 21.44, "PBEsol": 21.05}, "shifts": [{"from": "the substrate's own line", "eV": {"r²SCAN": 0.04, "HSE06": 0.05, "PBEsol": 0.04}, "initial-state_part_in_r²SCAN_eV": -0.1, "final-state_part_in_r²SCAN_eV": 0.14}], "in_r²SCAN": {"bader_charge_without_and_with_the_hole_e": [2.65, 2.8], "correction_for_the_hole's_images_already_included_eV": 3.14}}, {"line": "Hf 4f7/2", "atom": "Hf8", "which_is": "surface Hf bonded to 6 O, and to N of the species", "atoms_like_it_with_itself": 1, "bond_lengths_ang": {"O": [2.01, 2.07, 2.1, 2.11, 2.26, 2.28], "species N": [2.42]}, "height_over_the_clean_face's_outermost_heavy_atom_ang": -1.1, "binding_energy_eV": {"r²SCAN": 21.53, "HSE06": 21.55, "PBEsol": 21.14}, "shifts": [{"from": "the substrate's own line", "eV": {"r²SCAN": 0.14, "HSE06": 0.16, "PBEsol": 0.13}, "initial-state_part_in_r²SCAN_eV": 0.12, "final-state_part_in_r²SCAN_eV": 0.02}], "in_r²SCAN": {"bader_charge_without_and_with_the_hole_e": [2.61, 2.72], "correction_for_the_hole's_images_already_included_eV": 3.17}}, {"line": "O 1s", "atom": "O9", "which_is": "surface O bonded to 2 Hf, and to Hf of the species", "atoms_like_it_with_itself": 2, "bond_lengths_ang": {"Hf": [2.08, 2.17], "species Hf": [2.1]}, "height_over_the_clean_face's_outermost_heavy_atom_ang": -0.6, "binding_energy_eV": {"r²SCAN": 535.02, "HSE06": 535.02, "PBEsol": 535.14}, "shifts": [{"from": "the substrate's own line", "eV": {"r²SCAN": -0.28, "HSE06": -0.3, "PBEsol": -0.27}, "initial-state_part_in_r²SCAN_eV": -0.29, "final-state_part_in_r²SCAN_eV": 0.01}], "in_r²SCAN": {"bader_charge_without_and_with_the_hole_e": [-1.3, -0.79], "range_of_the_like_atoms'_initial-state_shifts_from_this_one_eV": [0.0, 0.16], "correction_for_the_hole's_images_already_included_eV": 3.21}}], "agreement_of_the_functionals": {"shifts_whose_sign_they_agree_on": 8, "shifts_whose_sign_they_disagree_on": 0, "other_shifts_within_0.1_eV_of_zero_in_one_or_more": 3, "their_mean_span": "0.07 eV, or 9% of the shifts' mean size"}, "clean_face's_top_atoms'_binding_energies_in_r²SCAN_eV": ["O bonded to H and 2 Hf, 0.0 Å deep: 536.45", "Hf bonded to 6 O, 1.2 Å deep: 21.38", "Hf bonded to 7 O, 1.5 Å deep: 21.54", "O bonded to 2 Hf, 0.3 Å deep: 534.67", "O bonded to 3 Hf, 1.7 Å deep: 535.20", "O bonded to 4 Hf, 2.8 Å deep: 535.68", "O bonded to H and 2 Hf, 0.7 Å deep: 536.60"], "structure": {"about": "In Å, with z along the outward normal. The atoms with lines are numbered, and the rest of the species and the slab's nearest atoms follow.", "cell_ang": [[10.179, 0.0, 0.0], [0.0, 10.368, 0.0], [0.0, 0.0, 25.0]], "atoms": ["Hf1 0.00 0.00 0.00", "O2 -1.77 1.20 -0.23", "N3 2.31 0.57 0.27", "C4 3.31 -0.28 0.92", "C5 -0.79 -2.08 1.31", "O6 1.35 -1.32 -1.06", "Hf7 -2.74 0.37 -2.09", "Hf8 2.31 0.41 -2.15", "O9 -1.00 -0.85 -1.63", "C 0.41 -0.50 2.45", "C -0.93 -0.05 2.35", "C -1.67 -1.04 1.65", "C 0.50 -1.75 1.79", "H 1.21 0.03 2.93", "H -1.32 0.87 2.75", "H -2.72 -0.99 1.40", "H -1.03 -2.98 0.75", "H 1.39 -2.35 1.69", "C 2.40 1.88 0.92", "H 3.12 -0.36 2.00", "H 3.34 -1.28 0.50", "H 4.32 0.14 0.80", "H 3.32 2.43 0.66", "H 2.42 1.77 2.02", "H 1.54 2.51 0.68", "H -2.44 1.21 0.46", "H 1.88 -1.97 -0.60", "H 2.18 3.35 -0.87", "O -4.32 1.35 -1.36", "O 3.45 1.97 -2.72", "O 0.63 1.36 -1.39", "O -1.59 1.90 -2.89", "Hf 0.14 -2.31 -2.58", "O 4.11 -0.63 -1.85", "O 1.71 -1.05 -3.55", "O -3.35 -1.07 -3.55", "O -3.70 -1.23 -0.98", "O 1.22 1.46 -3.85", "H -3.13 -1.93 -0.64", "H 4.73 0.03 -1.45", "O 1.47 3.92 -1.16", "O -3.89 1.45 -3.87", "H -2.98 3.28 -0.71", "O 0.89 -3.81 -1.37", "O -1.56 -3.37 -2.87", "O -0.62 -1.52 -4.44", "H -0.36 -5.17 -1.35", "O -6.08 4.55 -1.72", "Hf -4.90 2.87 -2.52", "O -3.61 3.91 -1.09"]}, "run_times": ["the ground state of a slab in VASP, in PBEsol and then r²SCAN and then HSE06, with its answer to a field (141 atoms): 2,456 s on 16 vCPUs (AMD EPYC).", "a core hole of a slab in VASP, in PBEsol and then r²SCAN and then HSE06, 9 runs (141 atoms): 1,337 to 2,298 s each on 16 vCPUs (AMD EPYC, Intel Xeon)."]}